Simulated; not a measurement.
{"material": "amorphous Zr₀.₈Ba₀.₂O₁.₈ on GaN", "family": "amorphous insulators on GaN and silicon carbide", "design": {"channel": "GaN", "host": "Zr", "guest": "Ba", "share": 0.2, "nitrogen": 0}, "what": "one periodic stack of amorphous Zr₀.₈Ba₀.₂O₁.₈ and GaN(0001), with two interfaces", "formula": "Ba7Ga120Zr28H18N120O72", "method": "Quenched from the melt with the learned potential PET-MAD, and partly relaxed in r²SCAN with the channel's inner planes held. The barriers use this stack's line-up, HSE06 edges for the channel, and dielectric-dependent PBE0 edges for the vibrating glass. The channel is two mirrored halves, whose backs are capped with hydrogen and face each other across a gap.", "check_against_measurements": {"summary": "Barriers for holes were compared with 18 photoemission values from three groups, mostly of simple oxides on GaN. A change of insulator within one group's values was 0.63 eV off, against 1.03 eV for predicting no change, but among the metal oxides alone it was hardly better than predicting no change. Barriers for electrons failed the same check (1.6 eV off, no better than no change), and oxynitrides, the interface's own dipole and the other properties are unchecked.", "properties": {"barrier for holes": {"bar": "missed, with an error in a change of 0.63 eV, where 0.5 was allowed and predicting no change gives 1.03", "least_change_taken_as_resolved": "0.65 eV"}}, "failed": {"barrier for electrons": "an error in a change of 1.63 eV, against a bar of 0.50 and 1.60 for predicting no change"}}, "known_limit": "Against 12 measured cases on GaN and SiC, ten of this method's conduction edges were within about 0.8 eV, as often high as low. MgO's was about 3 eV too low, and that of an oxide of Al and Ti 1.5 eV too high. So a change in the barrier for electrons between insulators was no better than predicting none.", "caveats": ["By our own rule, a cell is partly crystallised if its cations' strongest Bragg peak is over half a perfect crystal's. Glassy ones have 0.15 to 0.4 of it, and some lie between.", "The hybrid's gaps of these glasses can miss those of real films by about 2 eV either way. Silica's is 9.9 eV against a measured 8.9 (Afanas'ev and Stesmans, 2000), and MgO's barriers on GaN are 2.3 eV for holes and 0.1 for electrons, against a measured 1.2 and 2.8 (Supardan and colleagues, 2019)."], "against_photoemission": "This very pair wasn't compared. In the check's ZrO₂ on GaN, the insulator's conduction edge over the channel's valence edge is 0.32 eV below one group's measured value, and the barrier for holes is 0.75 eV above one group's measured value. This design may miss by another amount.", "quench_ps": 13.8, "partly_crystallised": false, "strongest_bragg_peak_of_the_cations": 0.259, "barriers_ev": {"electrons": 1.531, "holes": 1.288}, "r2scan_gap_at_one_k_point_ev": 2.346, "largest_force_left_ev_angstrom": 0.085, "structure_from_learned_potential": {"lattice_angstrom": [[9.567, 5.524, 0.0], [-9.567, 5.524, 0.0], [0.0, 0.0, 46.116]], "sites_fractional": [["Ga", 0.9934, 0.495, 0.6067], ["Ga", 0.1578, 0.8248, 0.6078], ["Ga", 0.0012, 0.9967, 0.6106], ["Ga", 0.162, 0.3308, 0.6072], ["Ga", 0.3275, 0.6599, 0.6083], ["Ga", 0.3318, 0.1634, 0.6089], ["Ga", 0.4955, 0.4946, 0.6077], ["Ga", 0.6515, 0.8262, 0.611], ["Ga", 0.4954, 0.997, 0.6071], ["Ga", 0.6644, 0.3292, 0.6072], ["Ga", 0.8273, 0.6642, 0.6076], ["Ga", 0.83, 0.1634, 0.6086], ["N", 0.1625, 0.6609, 0.5945], ["N", 0.3267, 0.9936, 0.5947], ["N", 0.1644, 0.1645, 0.5952], ["N", 0.3304, 0.4966, 0.5942], ["N", 0.491, 0.8283, 0.5941], ["N", 0.4973, 0.3292, 0.5943], ["N", 0.6597, 0.6647, 0.5952], ["N", 0.8286, 0.9932, 0.5975], ["N", 0.6639, 0.1623, 0.5941], ["N", 0.8282, 0.4972, 0.5938], ["N", 0.9949, 0.8303, 0.5941], ["N", 0.9947, 0.3288, 0.5939], ["Ga", 0.1667, 0.6662, 0.552], ["Ga", 0.3325, 0.9992, 0.5522], ["Ga", 0.1663, 0.166, 0.5526], ["Ga", 0.3332, 0.4997, 0.5519], ["Ga", 0.4992, 0.8324, 0.5521], ["Ga", 0.4995, 0.3327, 0.552], ["Ga", 0.6658, 0.667, 0.5525], ["Ga", 0.833, 0.9985, 0.5535], ["Ga", 0.6667, 0.1661, 0.5518], ["Ga", 0.8326, 0.4999, 0.5517], ["Ga", 0.9996, 0.8335, 0.5521], ["Ga", 0.9991, 0.3326, 0.5517], ["N", 0.0, 0.5, 0.5382], ["N", 0.1667, 0.8333, 0.5382], ["N", 0.0, 0.0, 0.5382], ["N", 0.1667, 0.3333, 0.5382], ["N", 0.3333, 0.6667, 0.5382], ["N", 0.3333, 0.1667, 0.5382], ["N", 0.5, 0.5, 0.5382], ["N", 0.6667, 0.8333, 0.5382], ["N", 0.5, 0.0, 0.5382], ["N", 0.6667, 0.3333, 0.5382], ["N", 0.8333, 0.6667, 0.5382], ["N", 0.8333, 0.1667, 0.5382], ["Ga", 0.0, 0.5, 0.4958], ["Ga", 0.1667, 0.8333, 0.4958], ["Ga", 0.0, 0.0, 0.4958], ["Ga", 0.1667, 0.3333, 0.4958], ["Ga", 0.3333, 0.6667, 0.4958], ["Ga", 0.3333, 0.1667, 0.4958], ["Ga", 0.5, 0.5, 0.4958], ["Ga", 0.6667, 0.8333, 0.4958], ["Ga", 0.5, 0.0, 0.4958], ["Ga", 0.6667, 0.3333, 0.4958], ["Ga", 0.8333, 0.6667, 0.4958], ["Ga", 0.8333, 0.1667, 0.4958], ["N", 0.1667, 0.6667, 0.4819], ["N", 0.3333, 1.0, 0.4819], ["N", 0.1667, 0.1667, 0.4819], ["N", 0.3333, 0.5, 0.4819], ["N", 0.5, 0.8333, 0.4819], ["N", 0.5, 0.3333, 0.4819], ["N", 0.6667, 0.6667, 0.4819], ["N", 0.8333, 1.0, 0.4819], ["N", 0.6667, 0.1667, 0.4819], ["N", 0.8333, 0.5, 0.4819], ["N", 0.0, 0.8333, 0.4819], ["N", 1.0, 0.3333, 0.4819], ["Ga", 0.1667, 0.6667, 0.4395], ["Ga", 0.3333, 1.0, 0.4395], ["Ga", 0.1667, 0.1667, 0.4395], ["Ga", 0.3333, 0.5, 0.4395], ["Ga", 0.5, 0.8333, 0.4395], ["Ga", 0.5, 0.3333, 0.4395], ["Ga", 0.6667, 0.6667, 0.4395], ["Ga", 0.8333, 1.0, 0.4395], ["Ga", 0.6667, 0.1667, 0.4395], ["Ga", 0.8333, 0.5, 0.4395], ["Ga", 0.0, 0.8333, 0.4395], ["Ga", 1.0, 0.3333, 0.4395], ["N", 0.0, 0.5, 0.4256], ["N", 0.1667, 0.8333, 0.4256], ["N", 0.0, 0.0, 0.4256], ["N", 0.1667, 0.3333, 0.4256], ["N", 0.3333, 0.6667, 0.4256], ["N", 0.3333, 0.1667, 0.4256], ["N", 0.5, 0.5, 0.4256], ["N", 0.6667, 0.8333, 0.4256], ["N", 0.5, 0.0, 0.4256], ["N", 0.6667, 0.3333, 0.4256], ["N", 0.8333, 0.6667, 0.4256], ["N", 0.8333, 0.1667, 0.4256], ["Ga", 0.0, 0.5, 0.3831], ["Ga", 0.1667, 0.8333, 0.3831], ["Ga", 0.0, 0.0, 0.3831], ["Ga", 0.1667, 0.3333, 0.3831], ["Ga", 0.3333, 0.6667, 0.3831], ["Ga", 0.3333, 0.1667, 0.3831], ["Ga", 0.5, 0.5, 0.3831], ["Ga", 0.6667, 0.8333, 0.3831], ["Ga", 0.5, 0.0, 0.3831], ["Ga", 0.6667, 0.3333, 0.3831], ["Ga", 0.8333, 0.6667, 0.3831], ["Ga", 0.8333, 0.1667, 0.3831], ["N", 0.1667, 0.6667, 0.3693], ["N", 0.3333, 1.0, 0.3693], ["N", 0.1667, 0.1667, 0.3693], ["N", 0.3333, 0.5, 0.3693], ["N", 0.5, 0.8333, 0.3693], ["N", 0.5, 0.3333, 0.3693], ["N", 0.6667, 0.6667, 0.3693], ["N", 0.8333, 1.0, 0.3693], ["N", 0.6667, 0.1667, 0.3693], ["N", 0.8333, 0.5, 0.3693], ["N", 0.0, 0.8333, 0.3693], ["N", 1.0, 0.3333, 0.3693], ["H", 0.3333, 1.0, 0.3471], ["H", 0.1667, 0.1667, 0.3471], ["H", 0.3333, 0.5, 0.3471], ["H", 0.5, 0.8333, 0.3471], ["H", 0.6667, 0.6667, 0.3471], ["H", 0.6667, 0.1667, 0.3471], ["H", 0.8333, 0.5, 0.3471], ["H", 0.0, 0.8333, 0.3471], ["H", 1.0, 0.3333, 0.3471], ["Ga", 0.009, 0.505, 0.9976], ["Ga", 0.1753, 0.8399, 0.001], ["Ga", 0.0068, 0.0035, 0.0015], ["Ga", 0.1739, 0.3379, 0.9999], ["Ga", 0.3423, 0.6717, 0.999], ["Ga", 0.3408, 0.1748, 0.0006], ["Ga", 0.5101, 0.5076, 0.9991], ["Ga", 0.6756, 0.8404, 0.9986], ["Ga", 0.5101, 0.0048, 0.0017], ["Ga", 0.6763, 0.3405, 0.0002], ["Ga", 0.8428, 0.6724, 0.9998], ["Ga", 0.8432, 0.1723, 0.0014], ["N", 0.1739, 0.6711, 0.0128], ["N", 0.3431, 0.0077, 0.0141], ["N", 0.1729, 0.1711, 0.0142], ["N", 0.3411, 0.5047, 0.0136], ["N", 0.5085, 0.8378, 0.0142], ["N", 0.5092, 0.3399, 0.0138], ["N", 0.676, 0.674, 0.0129], ["N", 0.8399, 0.0043, 0.0145], ["N", 0.6753, 0.1728, 0.0142], ["N", 0.8435, 0.5061, 0.0136], ["N", 0.0073, 0.8372, 0.0147], ["N", 0.0087, 0.3403, 0.0137], ["Ga", 0.1673, 0.6667, 0.0556], ["Ga", 0.3346, 0.0012, 0.0564], ["Ga", 0.1676, 0.1675, 0.0564], ["Ga", 0.3346, 0.5009, 0.0559], ["Ga", 0.5011, 0.8335, 0.0562], ["Ga", 0.5017, 0.3346, 0.0561], ["Ga", 0.6678, 0.6678, 0.0557], ["Ga", 0.8336, 1.0, 0.0565], ["Ga", 0.6679, 0.1677, 0.0565], ["Ga", 0.8354, 0.501, 0.0559], ["Ga", 0.0005, 0.8334, 0.0566], ["Ga", 0.0016, 0.3349, 0.0561], ["N", 0.0, 0.5, 0.0702], ["N", 0.1667, 0.8333, 0.0702], ["N", 0.0, 0.0, 0.0702], ["N", 0.1667, 0.3333, 0.0702], ["N", 0.3333, 0.6667, 0.0702], ["N", 0.3333, 0.1667, 0.0702], ["N", 0.5, 0.5, 0.0702], ["N", 0.6667, 0.8333, 0.0702], ["N", 0.5, 0.0, 0.0702], ["N", 0.6667, 0.3333, 0.0702], ["N", 0.8333, 0.6667, 0.0702], ["N", 0.8333, 0.1667, 0.0702], ["Ga", 0.0, 0.5, 0.1126], ["Ga", 0.1667, 0.8333, 0.1126], ["Ga", 0.0, 0.0, 0.1126], ["Ga", 0.1667, 0.3333, 0.1126], ["Ga", 0.3333, 0.6667, 0.1126], ["Ga", 0.3333, 0.1667, 0.1126], ["Ga", 0.5, 0.5, 0.1126], ["Ga", 0.6667, 0.8333, 0.1126], ["Ga", 0.5, 0.0, 0.1126], ["Ga", 0.6667, 0.3333, 0.1126], ["Ga", 0.8333, 0.6667, 0.1126], ["Ga", 0.8333, 0.1667, 0.1126], ["N", 0.1667, 0.6667, 0.1265], ["N", 0.3333, 1.0, 0.1265], ["N", 0.1667, 0.1667, 0.1265], ["N", 0.3333, 0.5, 0.1265], ["N", 0.5, 0.8333, 0.1265], ["N", 0.5, 0.3333, 0.1265], ["N", 0.6667, 0.6667, 0.1265], ["N", 0.8333, 1.0, 0.1265], ["N", 0.6667, 0.1667, 0.1265], ["N", 0.8333, 0.5, 0.1265], ["N", 0.0, 0.8333, 0.1265], ["N", 1.0, 0.3333, 0.1265], ["Ga", 0.1667, 0.6667, 0.169], ["Ga", 0.3333, 1.0, 0.169], ["Ga", 0.1667, 0.1667, 0.169], ["Ga", 0.3333, 0.5, 0.169], ["Ga", 0.5, 0.8333, 0.169], ["Ga", 0.5, 0.3333, 0.169], ["Ga", 0.6667, 0.6667, 0.169], ["Ga", 0.8333, 1.0, 0.169], ["Ga", 0.6667, 0.1667, 0.169], ["Ga", 0.8333, 0.5, 0.169], ["Ga", 0.0, 0.8333, 0.169], ["Ga", 1.0, 0.3333, 0.169], ["N", 0.0, 0.5, 0.1828], ["N", 0.1667, 0.8333, 0.1828], ["N", 0.0, 0.0, 0.1828], ["N", 0.1667, 0.3333, 0.1828], ["N", 0.3333, 0.6667, 0.1828], ["N", 0.3333, 0.1667, 0.1828], ["N", 0.5, 0.5, 0.1828], ["N", 0.6667, 0.8333, 0.1828], ["N", 0.5, 0.0, 0.1828], ["N", 0.6667, 0.3333, 0.1828], ["N", 0.8333, 0.6667, 0.1828], ["N", 0.8333, 0.1667, 0.1828], ["Ga", 0.0, 0.5, 0.2253], ["Ga", 0.1667, 0.8333, 0.2253], ["Ga", 0.0, 0.0, 0.2253], ["Ga", 0.1667, 0.3333, 0.2253], ["Ga", 0.3333, 0.6667, 0.2253], ["Ga", 0.3333, 0.1667, 0.2253], ["Ga", 0.5, 0.5, 0.2253], ["Ga", 0.6667, 0.8333, 0.2253], ["Ga", 0.5, 0.0, 0.2253], ["Ga", 0.6667, 0.3333, 0.2253], ["Ga", 0.8333, 0.6667, 0.2253], ["Ga", 0.8333, 0.1667, 0.2253], ["N", 0.1667, 0.6667, 0.2392], ["N", 0.3333, 1.0, 0.2392], ["N", 0.1667, 0.1667, 0.2392], ["N", 0.3333, 0.5, 0.2392], ["N", 0.5, 0.8333, 0.2392], ["N", 0.5, 0.3333, 0.2392], ["N", 0.6667, 0.6667, 0.2392], ["N", 0.8333, 1.0, 0.2392], ["N", 0.6667, 0.1667, 0.2392], ["N", 0.8333, 0.5, 0.2392], ["N", 0.0, 0.8333, 0.2392], ["N", 1.0, 0.3333, 0.2392], ["H", 0.3333, 1.0, 0.2613], ["H", 0.1667, 0.1667, 0.2613], ["H", 0.3333, 0.5, 0.2613], ["H", 0.5, 0.8333, 0.2613], ["H", 0.6667, 0.6667, 0.2613], ["H", 0.6667, 0.1667, 0.2613], ["H", 0.8333, 0.5, 0.2613], ["H", 0.0, 0.8333, 0.2613], ["H", 1.0, 0.3333, 0.2613], ["O", 0.4025, 0.3042, 0.8987], ["O", 0.5417, 0.5186, 0.7744], ["Zr", 0.1945, 0.9913, 0.6719], ["O", 0.9324, 0.0507, 0.8359], ["Zr", 0.4357, 0.5484, 0.7417], ["O", 0.8695, 0.3491, 0.9129], ["O", 0.7095, 0.3488, 0.9605], ["O", 0.3353, 0.1435, 0.6483], ["O", 0.6096, 0.9655, 0.6999], ["O", 0.9058, 0.8986, 0.9074], ["O", 0.5135, 0.7459, 0.8956], ["Zr", 0.1136, 0.1864, 0.7309], ["O", 0.8257, 0.6625, 0.75], ["O", 0.0416, 0.4762, 0.7606], ["Zr", 0.0242, 0.8475, 0.934], ["Zr", 0.4717, 0.4806, 0.8194], ["O", 0.7715, 0.5235, 0.6958], ["Zr", 0.5622, 0.2892, 0.8765], ["O", 0.6555, 0.313, 0.6477], ["Zr", 0.7203, 0.7242, 0.7791], ["O", 0.561, 0.2394, 0.7004], ["O", 0.5369, 0.1671, 0.9143], ["Ba", 0.789, 0.3914, 0.743], ["O", 0.1037, 0.4958, 0.8861], ["O", 0.2664, 0.3308, 0.8102], ["O", 0.1286, 0.8, 0.648], ["Zr", 0.0157, 0.826, 0.7461], ["O", 0.6413, 0.1034, 0.7553], ["O", 0.3479, 0.1905, 0.9599], ["Zr", 0.3604, 0.0318, 0.9379], ["O", 0.7742, 0.9373, 0.7812], ["Ba", 0.1138, 0.7012, 0.813], ["Zr", 0.2702, 0.9112, 0.8737], ["Zr", 0.4389, 0.8275, 0.675], ["O", 0.1448, 0.3535, 0.7008], ["O", 0.4145, 0.0928, 0.8598], ["Zr", 0.7113, 0.9873, 0.7413], ["O", 0.1847, 0.3399, 0.9599], ["Zr", 0.0795, 0.3931, 0.9275], ["Zr", 0.3226, 0.6176, 0.8783], ["O", 0.3731, 0.6938, 0.9602], ["Zr", 0.7065, 0.1916, 0.9351], ["O", 0.0137, 0.2043, 0.7725], ["O", 0.2679, 0.3554, 0.7507], ["Ba", 0.155, 0.1546, 0.8699], ["O", 0.0133, 0.1988, 0.9114], ["O", 0.3081, 0.596, 0.7672], ["Zr", 0.6579, 0.1569, 0.6747], ["Zr", 0.9623, 0.6427, 0.6728], ["Ba", 0.6602, 0.9849, 0.8573], ["O", 0.8735, 0.6772, 0.9599], ["O", 0.8273, 0.2597, 0.7013], ["Zr", 0.8493, 0.5178, 0.9314], ["O", 0.112, 0.8814, 0.8497], ["O", 0.0299, 0.9915, 0.6502], ["O", 0.9007, 0.0466, 0.7229], ["Zr", 0.87, 0.0226, 0.9334], ["O", 0.7257, 0.2465, 0.8608], ["O", 0.6874, 0.8675, 0.9586], ["Zr", 0.9711, 0.0295, 0.7965], ["O", 0.3552, 0.6396, 0.7069], ["O", 0.6019, 0.8103, 0.6498], ["O", 0.5231, 0.0166, 0.9605], ["O", 0.1905, 0.8787, 0.9616], ["Zr", 0.5908, 0.4095, 0.6776], ["O", 0.0179, 0.5003, 0.9571], ["Zr", 0.51, 0.831, 0.9338], ["O", 0.8173, 0.6513, 0.6473], ["O", 0.3203, 0.9008, 0.6931], ["O", 0.6125, 0.76, 0.7435], ["O", 0.6496, 0.6833, 0.8194], ["Ba", 0.8028, 0.8549, 0.6805], ["O", 0.5196, 0.5035, 0.9595], ["O", 0.1553, 0.3544, 0.6471], ["O", 0.9132, 0.5531, 0.8447], ["Ba", 0.8262, 0.7066, 0.8646], ["O", 0.9896, 0.687, 0.9088], ["Zr", 0.1492, 0.3937, 0.7887], ["O", 0.9788, 0.4921, 0.6472], ["O", 0.0445, 0.5457, 0.701], ["O", 0.3222, 0.6442, 0.6498], ["O", 0.3789, 0.5468, 0.8466], ["O", 0.8332, 0.1868, 0.6491], ["Zr", 0.9918, 0.3524, 0.6747], ["O", 0.936, 0.8277, 0.7915], ["O", 0.3043, 0.7652, 0.8541], ["O", 0.7109, 0.4672, 0.8995], ["Zr", 0.3239, 0.482, 0.6733], ["O", 0.509, 0.999, 0.6477], ["O", 0.2862, 0.4749, 0.9128], ["Zr", 0.1807, 0.6169, 0.7351], ["O", 0.4633, 0.4649, 0.7034], ["O", 0.2152, 0.1142, 0.7066], ["Ba", 0.3927, 0.0611, 0.7389], ["O", 0.9932, 0.9866, 0.9616], ["O", 0.3665, 0.8762, 0.9125], ["Zr", 0.3664, 0.3703, 0.9362], ["O", 0.1115, 0.0302, 0.7595], ["O", 0.6984, 0.0222, 0.9133], ["O", 0.5574, 0.3985, 0.8417], ["O", 0.473, 0.4677, 0.6482], ["O", 0.2018, 0.9913, 0.9093], ["O", 0.8533, 0.1738, 0.961], ["Zr", 0.9278, 0.4026, 0.8593], ["O", 0.0169, 0.8141, 0.7014], ["O", 0.167, 0.7794, 0.7528], ["O", 0.046, 0.4107, 0.8234]]}, "structure_after_r2scan": {"lattice_angstrom": [[9.567, 5.524, 0.0], [-9.567, 5.524, 0.0], [0.0, 0.0, 46.116]], "sites_fractional": [["Ga", 0.9916, 0.4946, 0.6068], ["Ga", 0.1561, 0.8242, 0.6081], ["Ga", 0.9995, 0.996, 0.6107], ["Ga", 0.1597, 0.3304, 0.6071], ["Ga", 0.326, 0.6597, 0.6082], ["Ga", 0.3296, 0.1629, 0.6096], ["Ga", 0.4934, 0.4939, 0.6078], ["Ga", 0.6492, 0.8253, 0.6109], ["Ga", 0.4931, 0.996, 0.6073], ["Ga", 0.6622, 0.3284, 0.6076], ["Ga", 0.8262, 0.6645, 0.6072], ["Ga", 0.8277, 0.1626, 0.6087], ["N", 0.1607, 0.6604, 0.5944], ["N", 0.3249, 0.9937, 0.5949], ["N", 0.1629, 0.1644, 0.5953], ["N", 0.3286, 0.4962, 0.594], ["N", 0.4894, 0.8283, 0.594], ["N", 0.4953, 0.3283, 0.5945], ["N", 0.6578, 0.6639, 0.595], ["N", 0.827, 0.9928, 0.5974], ["N", 0.6617, 0.1617, 0.5942], ["N", 0.8261, 0.4964, 0.5938], ["N", 0.9942, 0.8303, 0.5939], ["N", 0.9922, 0.3283, 0.5938], ["Ga", 0.1665, 0.6664, 0.5521], ["Ga", 0.3322, 0.9993, 0.5524], ["Ga", 0.1662, 0.1659, 0.5527], ["Ga", 0.333, 0.4999, 0.5519], ["Ga", 0.499, 0.8327, 0.5521], ["Ga", 0.4992, 0.3325, 0.5522], ["Ga", 0.6654, 0.6669, 0.5525], ["Ga", 0.8326, 0.9985, 0.5536], ["Ga", 0.6664, 0.1661, 0.552], ["Ga", 0.8323, 0.4997, 0.5518], ["Ga", 0.9995, 0.8335, 0.5521], ["Ga", 0.9989, 0.3325, 0.5518], ["N", 0.0, 0.5, 0.5382], ["N", 0.1667, 0.8333, 0.5382], ["N", 0.0, 0.0, 0.5382], ["N", 0.1667, 0.3333, 0.5382], ["N", 0.3333, 0.6667, 0.5382], ["N", 0.3333, 0.1667, 0.5382], ["N", 0.5, 0.5, 0.5382], ["N", 0.6667, 0.8333, 0.5382], ["N", 0.5, 0.0, 0.5382], ["N", 0.6667, 0.3333, 0.5382], ["N", 0.8333, 0.6667, 0.5382], ["N", 0.8333, 0.1667, 0.5382], ["Ga", 0.0, 0.5, 0.4958], ["Ga", 0.1667, 0.8333, 0.4958], ["Ga", 0.0, 0.0, 0.4958], ["Ga", 0.1667, 0.3333, 0.4958], ["Ga", 0.3333, 0.6667, 0.4958], ["Ga", 0.3333, 0.1667, 0.4958], ["Ga", 0.5, 0.5, 0.4958], ["Ga", 0.6667, 0.8333, 0.4958], ["Ga", 0.5, 0.0, 0.4958], ["Ga", 0.6667, 0.3333, 0.4958], ["Ga", 0.8333, 0.6667, 0.4958], ["Ga", 0.8333, 0.1667, 0.4958], ["N", 0.1667, 0.6667, 0.4819], ["N", 0.3333, 1.0, 0.4819], ["N", 0.1667, 0.1667, 0.4819], ["N", 0.3333, 0.5, 0.4819], ["N", 0.5, 0.8333, 0.4819], ["N", 0.5, 0.3333, 0.4819], ["N", 0.6667, 0.6667, 0.4819], ["N", 0.8333, 1.0, 0.4819], ["N", 0.6667, 0.1667, 0.4819], ["N", 0.8333, 0.5, 0.4819], ["N", 0.0, 0.8333, 0.4819], ["N", 1.0, 0.3333, 0.4819], ["Ga", 0.1667, 0.6667, 0.4395], ["Ga", 0.3333, 1.0, 0.4395], ["Ga", 0.1667, 0.1667, 0.4395], ["Ga", 0.3333, 0.5, 0.4395], ["Ga", 0.5, 0.8333, 0.4395], ["Ga", 0.5, 0.3333, 0.4395], ["Ga", 0.6667, 0.6667, 0.4395], ["Ga", 0.8333, 1.0, 0.4395], ["Ga", 0.6667, 0.1667, 0.4395], ["Ga", 0.8333, 0.5, 0.4395], ["Ga", 0.0, 0.8333, 0.4395], ["Ga", 1.0, 0.3333, 0.4395], ["N", 0.0, 0.5, 0.4256], ["N", 0.1667, 0.8333, 0.4256], ["N", 0.0, 0.0, 0.4256], ["N", 0.1667, 0.3333, 0.4256], ["N", 0.3333, 0.6667, 0.4256], ["N", 0.3333, 0.1667, 0.4256], ["N", 0.5, 0.5, 0.4256], ["N", 0.6667, 0.8333, 0.4256], ["N", 0.5, 0.0, 0.4256], ["N", 0.6667, 0.3333, 0.4256], ["N", 0.8333, 0.6667, 0.4256], ["N", 0.8333, 0.1667, 0.4256], ["Ga", 0.0, 0.5, 0.3831], ["Ga", 0.1667, 0.8333, 0.3831], ["Ga", 0.0, 0.0, 0.3831], ["Ga", 0.1667, 0.3333, 0.3831], ["Ga", 0.3333, 0.6667, 0.3831], ["Ga", 0.3333, 0.1667, 0.3831], ["Ga", 0.5, 0.5, 0.3831], ["Ga", 0.6667, 0.8333, 0.3831], ["Ga", 0.5, 0.0, 0.3831], ["Ga", 0.6667, 0.3333, 0.3831], ["Ga", 0.8333, 0.6667, 0.3831], ["Ga", 0.8333, 0.1667, 0.3831], ["N", 0.1667, 0.6667, 0.3693], ["N", 0.3333, 1.0, 0.3693], ["N", 0.1667, 0.1667, 0.3693], ["N", 0.3333, 0.5, 0.3693], ["N", 0.5, 0.8333, 0.3693], ["N", 0.5, 0.3333, 0.3693], ["N", 0.6667, 0.6667, 0.3693], ["N", 0.8333, 1.0, 0.3693], ["N", 0.6667, 0.1667, 0.3693], ["N", 0.8333, 0.5, 0.3693], ["N", 0.0, 0.8333, 0.3693], ["N", 1.0, 0.3333, 0.3693], ["H", 0.3333, 1.0, 0.3471], ["H", 0.1667, 0.1667, 0.3471], ["H", 0.3333, 0.5, 0.3471], ["H", 0.5, 0.8333, 0.3471], ["H", 0.6667, 0.6667, 0.3471], ["H", 0.6667, 0.1667, 0.3471], ["H", 0.8333, 0.5, 0.3471], ["H", 0.0, 0.8333, 0.3471], ["H", 1.0, 0.3333, 0.3471], ["Ga", 0.0069, 0.5041, 0.9974], ["Ga", 0.1742, 0.8401, 0.0007], ["Ga", 0.0047, 0.0026, 0.0013], ["Ga", 0.1721, 0.3372, 0.0001], ["Ga", 0.3398, 0.6704, 0.9993], ["Ga", 0.3393, 0.1742, 0.0009], ["Ga", 0.5079, 0.5066, 0.9992], ["Ga", 0.6731, 0.8394, 0.9989], ["Ga", 0.5073, 0.0041, 0.0017], ["Ga", 0.6749, 0.3403, 0.0003], ["Ga", 0.8411, 0.671, 0.9998], ["Ga", 0.8424, 0.1716, 0.0013], ["N", 0.1719, 0.6708, 0.0127], ["N", 0.3413, 0.0073, 0.0142], ["N", 0.171, 0.1701, 0.0141], ["N", 0.3397, 0.5039, 0.0137], ["N", 0.5064, 0.8373, 0.0142], ["N", 0.5079, 0.3395, 0.0139], ["N", 0.6745, 0.6731, 0.0128], ["N", 0.8383, 0.0035, 0.0145], ["N", 0.6742, 0.1722, 0.014], ["N", 0.8421, 0.5053, 0.0136], ["N", 0.006, 0.8366, 0.0145], ["N", 0.0073, 0.34, 0.0138], ["Ga", 0.167, 0.6666, 0.0555], ["Ga", 0.3343, 0.001, 0.0565], ["Ga", 0.167, 0.1673, 0.0564], ["Ga", 0.3343, 0.5006, 0.0559], ["Ga", 0.5009, 0.8334, 0.0562], ["Ga", 0.5013, 0.3346, 0.0561], ["Ga", 0.6677, 0.6677, 0.0556], ["Ga", 0.8333, 0.9999, 0.0564], ["Ga", 0.6677, 0.1676, 0.0563], ["Ga", 0.8352, 0.501, 0.0559], ["Ga", 0.0004, 0.8334, 0.0564], ["Ga", 0.0013, 0.335, 0.056], ["N", 0.0, 0.5, 0.0702], ["N", 0.1667, 0.8333, 0.0702], ["N", 0.0, 0.0, 0.0702], ["N", 0.1667, 0.3333, 0.0702], ["N", 0.3333, 0.6667, 0.0702], ["N", 0.3333, 0.1667, 0.0702], ["N", 0.5, 0.5, 0.0702], ["N", 0.6667, 0.8333, 0.0702], ["N", 0.5, 0.0, 0.0702], ["N", 0.6667, 0.3333, 0.0702], ["N", 0.8333, 0.6667, 0.0702], ["N", 0.8333, 0.1667, 0.0702], ["Ga", 0.0, 0.5, 0.1126], ["Ga", 0.1667, 0.8333, 0.1126], ["Ga", 0.0, 0.0, 0.1126], ["Ga", 0.1667, 0.3333, 0.1126], ["Ga", 0.3333, 0.6667, 0.1126], ["Ga", 0.3333, 0.1667, 0.1126], ["Ga", 0.5, 0.5, 0.1126], ["Ga", 0.6667, 0.8333, 0.1126], ["Ga", 0.5, 0.0, 0.1126], ["Ga", 0.6667, 0.3333, 0.1126], ["Ga", 0.8333, 0.6667, 0.1126], ["Ga", 0.8333, 0.1667, 0.1126], ["N", 0.1667, 0.6667, 0.1265], ["N", 0.3333, 1.0, 0.1265], ["N", 0.1667, 0.1667, 0.1265], ["N", 0.3333, 0.5, 0.1265], ["N", 0.5, 0.8333, 0.1265], ["N", 0.5, 0.3333, 0.1265], ["N", 0.6667, 0.6667, 0.1265], ["N", 0.8333, 1.0, 0.1265], ["N", 0.6667, 0.1667, 0.1265], ["N", 0.8333, 0.5, 0.1265], ["N", 0.0, 0.8333, 0.1265], ["N", 1.0, 0.3333, 0.1265], ["Ga", 0.1667, 0.6667, 0.169], ["Ga", 0.3333, 1.0, 0.169], ["Ga", 0.1667, 0.1667, 0.169], ["Ga", 0.3333, 0.5, 0.169], ["Ga", 0.5, 0.8333, 0.169], ["Ga", 0.5, 0.3333, 0.169], ["Ga", 0.6667, 0.6667, 0.169], ["Ga", 0.8333, 1.0, 0.169], ["Ga", 0.6667, 0.1667, 0.169], ["Ga", 0.8333, 0.5, 0.169], ["Ga", 0.0, 0.8333, 0.169], ["Ga", 1.0, 0.3333, 0.169], ["N", 0.0, 0.5, 0.1828], ["N", 0.1667, 0.8333, 0.1828], ["N", 0.0, 0.0, 0.1828], ["N", 0.1667, 0.3333, 0.1828], ["N", 0.3333, 0.6667, 0.1828], ["N", 0.3333, 0.1667, 0.1828], ["N", 0.5, 0.5, 0.1828], ["N", 0.6667, 0.8333, 0.1828], ["N", 0.5, 0.0, 0.1828], ["N", 0.6667, 0.3333, 0.1828], ["N", 0.8333, 0.6667, 0.1828], ["N", 0.8333, 0.1667, 0.1828], ["Ga", 0.0, 0.5, 0.2253], ["Ga", 0.1667, 0.8333, 0.2253], ["Ga", 0.0, 0.0, 0.2253], ["Ga", 0.1667, 0.3333, 0.2253], ["Ga", 0.3333, 0.6667, 0.2253], ["Ga", 0.3333, 0.1667, 0.2253], ["Ga", 0.5, 0.5, 0.2253], ["Ga", 0.6667, 0.8333, 0.2253], ["Ga", 0.5, 0.0, 0.2253], ["Ga", 0.6667, 0.3333, 0.2253], ["Ga", 0.8333, 0.6667, 0.2253], ["Ga", 0.8333, 0.1667, 0.2253], ["N", 0.1667, 0.6667, 0.2392], ["N", 0.3333, 1.0, 0.2392], ["N", 0.1667, 0.1667, 0.2392], ["N", 0.3333, 0.5, 0.2392], ["N", 0.5, 0.8333, 0.2392], ["N", 0.5, 0.3333, 0.2392], ["N", 0.6667, 0.6667, 0.2392], ["N", 0.8333, 1.0, 0.2392], ["N", 0.6667, 0.1667, 0.2392], ["N", 0.8333, 0.5, 0.2392], ["N", 0.0, 0.8333, 0.2392], ["N", 1.0, 0.3333, 0.2392], ["H", 0.3333, 1.0, 0.2613], ["H", 0.1667, 0.1667, 0.2613], ["H", 0.3333, 0.5, 0.2613], ["H", 0.5, 0.8333, 0.2613], ["H", 0.6667, 0.6667, 0.2613], ["H", 0.6667, 0.1667, 0.2613], ["H", 0.8333, 0.5, 0.2613], ["H", 0.0, 0.8333, 0.2613], ["H", 1.0, 0.3333, 0.2613], ["O", 0.3941, 0.2916, 0.8996], ["O", 0.5315, 0.5133, 0.7731], ["Zr", 0.1876, 0.9874, 0.6721], ["O", 0.9333, 0.0485, 0.8359], ["Zr", 0.4251, 0.546, 0.7412], ["O", 0.86, 0.3448, 0.9131], ["O", 0.7046, 0.348, 0.9605], ["O", 0.3304, 0.1447, 0.6491], ["O", 0.6044, 0.9609, 0.6996], ["O", 0.8984, 0.8914, 0.908], ["O", 0.4998, 0.7398, 0.8962], ["Zr", 0.1033, 0.1818, 0.7312], ["O", 0.8194, 0.6641, 0.7489], ["O", 0.0322, 0.4825, 0.7606], ["Zr", 0.0195, 0.8439, 0.9345], ["Zr", 0.4609, 0.4687, 0.8185], ["O", 0.7604, 0.5179, 0.6945], ["Zr", 0.5564, 0.2854, 0.8766], ["O", 0.6487, 0.3089, 0.6479], ["Zr", 0.7116, 0.7196, 0.7786], ["O", 0.5519, 0.2319, 0.7008], ["O", 0.5371, 0.1652, 0.9141], ["Ba", 0.7779, 0.3881, 0.7429], ["O", 0.0936, 0.4884, 0.8864], ["O", 0.2548, 0.331, 0.8089], ["O", 0.1268, 0.7979, 0.648], ["Zr", 0.0078, 0.832, 0.7452], ["O", 0.6303, 0.0969, 0.7551], ["O", 0.345, 0.1899, 0.9605], ["Zr", 0.3566, 0.0362, 0.9366], ["O", 0.7604, 0.9313, 0.7816], ["Ba", 0.1019, 0.6995, 0.812], ["Zr", 0.2564, 0.8984, 0.8741], ["Zr", 0.4316, 0.8238, 0.6752], ["O", 0.1336, 0.3422, 0.6999], ["O", 0.419, 0.072, 0.8613], ["Zr", 0.7015, 0.9809, 0.7417], ["O", 0.1793, 0.3365, 0.9601], ["Zr", 0.0692, 0.385, 0.9278], ["Zr", 0.3132, 0.6058, 0.8784], ["O", 0.3641, 0.6896, 0.9603], ["Zr", 0.7011, 0.1877, 0.9364], ["O", 0.9992, 0.2029, 0.7717], ["O", 0.2542, 0.355, 0.7504], ["Ba", 0.1493, 0.1574, 0.8694], ["O", 0.0041, 0.1921, 0.9113], ["O", 0.298, 0.5971, 0.7663], ["Zr", 0.6508, 0.1518, 0.675], ["Zr", 0.9553, 0.6394, 0.6726], ["Ba", 0.6151, 0.9833, 0.8587], ["O", 0.8695, 0.6729, 0.9599], ["O", 0.8199, 0.2546, 0.7014], ["Zr", 0.8423, 0.5143, 0.9306], ["O", 0.106, 0.881, 0.8492], ["O", 0.0252, 0.9892, 0.6502], ["O", 0.8926, 0.0319, 0.724], ["Zr", 0.8609, 0.0153, 0.9331], ["O", 0.7192, 0.2491, 0.8603], ["O", 0.679, 0.8646, 0.959], ["Zr", 0.9605, 0.0273, 0.7962], ["O", 0.3443, 0.634, 0.7062], ["O", 0.5973, 0.8083, 0.6494], ["O", 0.516, 0.0162, 0.9607], ["O", 0.1892, 0.8813, 0.9614], ["Zr", 0.577, 0.3997, 0.6778], ["O", 0.011, 0.4956, 0.957], ["Zr", 0.5008, 0.8276, 0.9342], ["O", 0.8184, 0.6567, 0.6467], ["O", 0.314, 0.8953, 0.694], ["O", 0.5999, 0.7555, 0.7433], ["O", 0.6438, 0.6669, 0.8188], ["Ba", 0.7943, 0.849, 0.6805], ["O", 0.513, 0.5013, 0.9595], ["O", 0.1492, 0.3539, 0.6466], ["O", 0.9044, 0.5527, 0.8445], ["Ba", 0.8243, 0.716, 0.8638], ["O", 0.9856, 0.6843, 0.9087], ["Zr", 0.1371, 0.3927, 0.7875], ["O", 0.9729, 0.4897, 0.6469], ["O", 0.0358, 0.54, 0.7008], ["O", 0.3185, 0.6426, 0.6493], ["O", 0.3781, 0.5344, 0.8483], ["O", 0.8264, 0.1833, 0.6491], ["Zr", 0.984, 0.3487, 0.6748], ["O", 0.9267, 0.8254, 0.7909], ["O", 0.2925, 0.7543, 0.8545], ["O", 0.7028, 0.4654, 0.8984], ["Zr", 0.3162, 0.4783, 0.6727], ["O", 0.5006, 0.9954, 0.6478], ["O", 0.2756, 0.4638, 0.9124], ["Zr", 0.172, 0.621, 0.7348], ["O", 0.451, 0.4575, 0.7033], ["O", 0.2012, 0.1011, 0.7077], ["Ba", 0.3837, 0.059, 0.7405], ["O", 0.9866, 0.983, 0.9616], ["O", 0.3606, 0.8759, 0.9127], ["Zr", 0.3597, 0.3662, 0.9366], ["O", 0.1082, 0.0339, 0.7612], ["O", 0.6898, 0.0178, 0.9139], ["O", 0.5255, 0.3616, 0.839], ["O", 0.4676, 0.4661, 0.648], ["O", 0.1938, 0.9876, 0.9089], ["O", 0.8529, 0.1728, 0.961], ["Zr", 0.9213, 0.4029, 0.8589], ["O", 0.0096, 0.8096, 0.7006], ["O", 0.157, 0.783, 0.7526], ["O", 0.04, 0.4129, 0.8231]]}, "definitions": "The barrier for holes is the channel's valence edge less the insulator's, and that for electrons is the insulator's conduction edge less the channel's. By our own rule, the glass's valence edge passes over one filled level for every 20 anions, which in oxides usually puts it 0.2 to 0.7 eV under the highest, and with nitrogen can put it further. Its conduction edge passes over up to as many empty levels that are spread over fewer than ten atoms.", "run_times": ["r²SCAN and HSE06 on the channel's crystal (4 atoms): 11 s on 16 vCPUs (Intel Xeon).", "melt, quench and vibrations of the glass with PET-MAD, 6 runs (98 atoms): 1,676 to 2,927 s each on 4 vCPUs (AMD EPYC).", "r²SCAN relaxation of the glass in the DFT code, 6 runs (98 atoms): 143 to 767 s each on 16 vCPUs (AMD EPYC, Intel Xeon).", "levels of the glass in the DFT code, once with HSE06 and twice with dielectric-dependent PBE0, 6 runs (98 atoms): 213 to 556 s each on 16 vCPUs (AMD EPYC, Intel Xeon).", "melt and quench of the insulator on the channel with PET-MAD, 10 runs (275 atoms): 570 to 2,862 s each on 16 vCPUs (AMD EPYC, Intel Xeon).", "r²SCAN relaxation of the stack in the DFT code, 10 runs (365 atoms): 287 to 977 s each on 16 vCPUs (AMD EPYC, Intel Xeon)."]}